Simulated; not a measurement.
{"material": "amorphous SiO₂/largely crystalline HfO₂ with an oxide layer of 75% Ca and 25% Ti", "family": "dipole layers between amorphous silica and largely crystalline hafnia", "design": {"dopant": "Ti", "codopant": "Ca", "share": 75}, "added_cations_1e14_per_cm2": {"Ca": 5.44, "Ti": 1.81}, "method": "Learned potentials made this structure. NEP89 quenched the two films, and PET-MAD relaxed them, and then, with every mass set to 25 u, melted the middle of the stack at 5000 K, held it at 3200 K for 4.5 ps, cooled it to 1400 K in 9 ps and then to 100 K, and relaxed it. r²SCAN at 500 eV (PAW, Γ point, dipole correction) then relaxed it for up to 12 steps, towards 0.12 eV/Å. Atoms tagged 0 stayed where the potentials put them, and those tagged 2 moved as one body. The undoped stacks' and crystalline oxides' values were calculated beforehand in the DFT code, with the same PAW files. A threshold shift is the vacuum step of a blank, which is the same stack with a layer of HfO₂, less this stack's.", "check_against_measurements": "This method missed its check: for six elements, differences between mean shifts were 0.32 V off, where 0.25 was allowed and predicting no change gives 0.44. That supports a large change's direction, and not its size. The other quantities are unchecked. No measured shift was compared for Ca. Measured with Ti alone, in other stacks: about +0.25 V for 1 nm of its oxide (Maeng et al., Applied Physics Letters 96, 082905, 2010).", "limits": "There is no silicon channel, gate metal or fixed charge, and the layer was put at the interface by hand. The potentials have no explicit long-range electrostatics. PET-MAD's energies favour large dipoles more than r²SCAN's do, so it probably exaggerates differences between layers. The slab's free faces can set its gap. The melt's height is fixed by an assumed volume for each oxide, which the added thickness mostly repeats.", "note": "This is one small glass. Its step scatters from glass to glass by 0.6 to 1.2 V, depending on the layer, so only the mean of many is a prediction. A state's shares are as the DFT code divides it among the atoms, and another division would give other shares.", "zero_of_the_shifts": "The blank only adds HfO₂ to HfO₂, which should shift nothing, yet its vacuum step lies 0.26 ± 0.05 V from that of the stack with no layer, for an unknown cause. So the zero of these shifts is unsure by about that much, and those from the blank were mostly more negative than the measured ones.", "threshold_shift_of_all_cells_V": {"mean": -0.563, "standard_error": 0.072, "cells": 128, "mean_from_the_stack_with_no_layer": -0.298}, "r2SCAN": {"vacuum_step_hafnia_less_silica_eV": -0.276, "slab_gap_eV": 3.625, "highest_filled_state_shares": {"O": 0.95, "Si": 0.0, "Hf": 0.05, "Ti": 0.0, "Ca": 0.0}, "lowest_empty_state_shares": {"O": 0.23, "Si": 0.0, "Hf": 0.05, "Ti": 0.71, "Ca": 0.02}, "threshold_shift_V": -1.076, "largest_force_left_eV_per_angstrom": 0.081, "dopants": {"Ca": {"effective_coordination_number": 4.75, "oxygen_bond_angstrom": 2.351, "share_of_its_oxygens_on_Si": 0.4, "share_of_its_oxygens_on_Hf": 0.72}, "Ti": {"effective_coordination_number": 4.44, "oxygen_bond_angstrom": 1.877, "share_of_its_oxygens_on_Si": 0.0, "share_of_its_oxygens_on_Hf": 0.75}}, "Si_O_Si_bridges": 44, "oxygens_on_one_Si": 8, "O_O_bonds": 0}, "structure_from_the_learned_potentials": {"cell_angstrom": [10.5, 10.5, 28.0], "elements": "O O O O Si O O Si O Si O Si O O O O O Si Si O O Si Si Si O Si O O O Si O O O Si Si O O O Si O Si O O Si O Si O O Si O O O O O Si O O O O O O Si O Si Si O O O Si O O Si O O Hf O O O O O Hf O Hf Hf O O O Hf Hf O Hf Hf O O Hf Hf O O O O O O O O O Hf O O Hf Hf O O O O O O O Hf O O O Hf Hf Hf O Hf Hf O O O Hf O O O Hf O O O Hf O Hf O Hf O Ti Ca O O Ti O Ca Ca Ca O O O O O O Ca Ca O", "tags": "111010101100111010101010011111110101000001110000000000011001110011110001112212122212112122222111111122121221212212112121112111222212211221112122111111111111111111", "positions_angstrom": [[2.746, 6.802, 11.222], [7.886, 8.044, 9.729], [9.778, 2.228, 11.797], [5.884, 2.443, 5.38], [0.451, 2.804, 10.852], [0.564, 1.267, 5.295], [7.344, 1.731, 12.395], [8.22, 1.629, 8.18], [8.925, 5.822, 8.836], [3.67, 5.661, 10.432], [4.979, 0.571, 7.145], [3.121, 4.092, 7.563], [3.35, 9.843, 11.233], [3.069, 8.275, 9.319], [9.822, 9.501, 13.674], [8.508, 2.124, 5.14], [7.802, 7.872, 15.734], [9.2, 8.319, 5.757], [1.473, 7.962, 8.838], [8.0, 7.351, 5.151], [5.401, 0.599, 9.875], [5.835, 0.018, 8.398], [8.948, 5.244, 12.464], [1.862, 1.843, 8.657], [3.276, 1.653, 5.511], [4.581, 7.745, 8.878], [8.202, 2.078, 9.749], [3.224, 4.91, 9.026], [0.133, 4.211, 10.146], [2.327, 8.489, 11.152], [8.078, 4.145, 11.584], [0.991, 8.815, 10.148], [7.012, 6.582, 7.428], [10.154, 5.711, 9.835], [3.934, 6.487, 6.05], [0.904, 6.481, 9.132], [9.583, 1.3, 7.377], [5.411, 6.386, 5.355], [4.66, 1.943, 6.33], [0.157, 7.94, 5.108], [6.974, 6.236, 5.827], [1.009, 8.096, 15.082], [3.127, 1.633, 9.628], [8.198, 2.514, 11.327], [1.915, 0.639, 7.566], [9.534, 1.0, 5.773], [1.792, 3.168, 7.695], [2.84, 7.321, 5.19], [8.152, 7.243, 8.388], [7.395, 0.229, 7.992], [2.162, 9.77, 5.305], [4.149, 7.168, 7.491], [7.429, 4.682, 5.509], [3.195, 5.057, 6.275], [1.643, 8.293, 5.688], [4.175, 1.77, 11.981], [4.961, 6.6, 9.971], [9.048, 9.944, 5.506], [7.467, 2.858, 7.422], [9.692, 6.274, 11.332], [3.932, 4.472, 11.531], [3.991, 0.755, 10.681], [4.41, 3.12, 7.419], [1.981, 0.748, 5.92], [3.271, 3.154, 12.275], [0.6, 1.757, 9.636], [5.578, 8.939, 8.607], [1.793, 2.912, 11.697], [7.337, 3.072, 5.814], [9.196, 7.953, 7.36], [1.437, 8.235, 7.284], [0.974, 9.194, 13.902], [4.471, 6.07, 18.053], [0.476, 8.668, 19.134], [2.296, 0.663, 22.464], [0.544, 7.062, 22.888], [4.041, 8.648, 19.3], [2.299, 9.91, 20.88], [4.426, 1.827, 15.573], [5.797, 9.917, 20.876], [9.295, 0.664, 22.462], [5.796, 7.39, 21.077], [9.416, 10.023, 18.813], [5.796, 0.667, 22.461], [7.579, 9.085, 19.178], [9.932, 6.166, 15.882], [5.796, 2.14, 21.071], [4.238, 2.032, 17.701], [7.547, 8.504, 21.36], [7.547, 4.622, 22.833], [5.796, 5.916, 22.465], [0.548, 3.249, 21.362], [4.047, 4.621, 22.837], [0.443, 3.497, 19.214], [0.335, 7.584, 17.051], [5.847, 4.81, 18.731], [2.534, 0.331, 16.891], [0.252, 6.083, 18.399], [0.464, 1.974, 15.587], [2.294, 8.057, 17.431], [0.546, 4.619, 22.833], [9.297, 7.385, 21.067], [5.466, 8.679, 16.991], [7.549, 7.064, 22.887], [4.215, 3.492, 19.213], [7.547, 3.254, 21.36], [2.296, 7.382, 21.074], [6.172, 1.019, 17.77], [4.045, 8.502, 21.364], [9.292, 4.78, 18.735], [7.547, 9.872, 22.835], [0.545, 9.869, 22.831], [4.081, 7.944, 14.998], [2.296, 2.132, 21.073], [3.987, 0.589, 19.021], [0.749, 0.65, 18.88], [4.044, 7.062, 22.892], [5.681, 9.767, 18.716], [9.297, 2.136, 21.073], [6.694, 9.436, 14.131], [2.391, 2.912, 17.181], [2.367, 9.803, 18.689], [4.046, 3.253, 21.362], [2.392, 1.486, 15.291], [2.783, 5.718, 16.028], [8.508, 9.648, 15.195], [2.296, 5.913, 22.466], [5.796, 4.668, 20.878], [4.046, 1.812, 22.888], [4.048, 9.871, 22.837], [0.419, 2.198, 17.642], [7.545, 1.814, 22.886], [9.294, 9.913, 20.877], [9.377, 3.557, 17.148], [7.55, 2.444, 17.031], [9.297, 4.662, 20.876], [0.546, 1.811, 22.891], [7.622, 5.648, 17.76], [7.944, 5.771, 15.631], [5.707, 3.524, 17.187], [9.296, 5.915, 22.46], [7.538, 3.492, 19.197], [0.547, 8.499, 21.359], [2.298, 4.661, 20.881], [3.697, 7.136, 16.651], [5.953, 1.074, 13.958], [9.658, 9.259, 16.895], [1.54, 8.432, 12.585], [5.879, 8.115, 15.294], [8.073, 6.264, 13.357], [9.286, 2.58, 14.21], [4.668, 4.318, 15.295], [8.413, 8.18, 11.833], [1.824, 0.053, 14.051], [7.894, 1.065, 15.442], [8.971, 1.242, 17.952], [5.911, 6.215, 15.424], [3.107, 3.333, 13.856], [7.536, 3.773, 15.297], [1.17, 5.853, 14.375], [2.339, 4.893, 18.577], [10.09, 4.549, 13.35]]}, "structure_after_r2SCAN": {"cell_angstrom": [10.5, 10.5, 28.0], "elements": "O O O O Si O O Si O Si O Si O O O O O Si Si O O Si Si Si O Si O O O Si O O O Si Si O O O Si O Si O O Si O Si O O Si O O O O O Si O O O O O O Si O Si Si O O O Si O O Si O O Hf O O O O O Hf O Hf Hf O O O Hf Hf O Hf Hf O O Hf Hf O O O O O O O O O Hf O O Hf Hf O O O O O O O Hf O O O Hf Hf Hf O Hf Hf O O O Hf O O O Hf O O O Hf O Hf O Hf O Ti Ca O O Ti O Ca Ca Ca O O O O O O Ca Ca O", "tags": "111010101100111010101010011111110101000001110000000000011001110011110001112212122212112122222111111122121221212212112121112111222212211221112122111111111111111111", "positions_angstrom": [[2.808, 6.782, 11.182], [7.869, 8.056, 9.71], [9.806, 2.313, 11.781], [5.884, 2.443, 5.38], [0.486, 2.847, 10.817], [0.564, 1.267, 5.295], [7.277, 1.911, 12.246], [8.22, 1.629, 8.18], [8.948, 5.832, 8.785], [3.735, 5.658, 10.39], [4.979, 0.571, 7.145], [3.121, 4.092, 7.563], [3.428, 9.854, 11.15], [3.108, 8.262, 9.307], [10.121, 9.727, 13.538], [8.508, 2.124, 5.14], [8.068, 8.057, 15.599], [9.2, 8.319, 5.757], [1.509, 7.941, 8.823], [8.0, 7.351, 5.151], [5.443, 0.627, 9.859], [5.835, 0.018, 8.398], [9.122, 5.389, 12.358], [1.862, 1.843, 8.657], [3.276, 1.653, 5.511], [4.625, 7.735, 8.863], [8.271, 2.142, 9.715], [3.252, 4.91, 9.004], [0.151, 4.212, 10.048], [2.428, 8.491, 11.083], [8.211, 4.29, 11.521], [1.038, 8.787, 10.128], [7.012, 6.582, 7.428], [10.206, 5.723, 9.746], [3.934, 6.487, 6.05], [0.97, 6.447, 9.033], [9.583, 1.3, 7.377], [5.411, 6.386, 5.355], [4.66, 1.943, 6.33], [0.157, 7.94, 5.108], [6.974, 6.236, 5.827], [1.316, 8.358, 14.988], [3.158, 1.644, 9.585], [8.24, 2.656, 11.272], [1.915, 0.639, 7.566], [9.534, 1.0, 5.773], [1.792, 3.168, 7.695], [2.84, 7.321, 5.19], [8.152, 7.243, 8.388], [7.395, 0.229, 7.992], [2.162, 9.77, 5.305], [4.149, 7.168, 7.491], [7.429, 4.682, 5.509], [3.195, 5.057, 6.275], [1.643, 8.293, 5.688], [4.191, 1.804, 11.935], [5.024, 6.593, 9.933], [9.048, 9.944, 5.506], [7.467, 2.858, 7.422], [9.827, 6.389, 11.202], [4.062, 4.48, 11.461], [4.026, 0.787, 10.649], [4.41, 3.12, 7.419], [1.981, 0.748, 5.92], [3.335, 3.207, 12.196], [0.62, 1.735, 9.652], [5.59, 8.944, 8.583], [1.856, 3.005, 11.603], [7.337, 3.072, 5.814], [9.196, 7.953, 7.36], [1.437, 8.235, 7.284], [1.249, 9.402, 13.778], [4.781, 6.252, 17.773], [0.795, 8.871, 18.895], [2.627, 0.867, 22.217], [0.875, 7.266, 22.641], [4.392, 8.834, 19.047], [2.631, 10.114, 20.632], [4.727, 2.079, 15.33], [6.128, 10.121, 20.629], [9.626, 0.869, 22.215], [6.128, 7.594, 20.83], [9.737, 10.24, 18.584], [6.127, 0.871, 22.213], [7.905, 9.289, 18.926], [10.22, 6.418, 15.68], [6.127, 2.344, 20.823], [4.535, 2.2, 17.487], [7.878, 8.708, 21.113], [7.878, 4.826, 22.586], [6.127, 6.121, 22.218], [0.879, 3.454, 21.115], [4.379, 4.825, 22.589], [0.764, 3.708, 18.98], [0.659, 7.807, 16.896], [6.143, 5.007, 18.497], [3.033, 0.533, 16.69], [0.578, 6.268, 18.193], [0.74, 2.016, 15.414], [2.627, 8.271, 17.234], [0.878, 4.824, 22.586], [9.628, 7.589, 20.82], [5.764, 8.898, 16.708], [7.881, 7.268, 22.64], [4.512, 3.689, 18.971], [7.878, 3.458, 21.112], [2.628, 7.587, 20.826], [6.454, 1.203, 17.505], [4.376, 8.706, 21.116], [9.618, 4.978, 18.51], [7.878, 10.076, 22.588], [0.876, 10.073, 22.583], [4.38, 8.142, 14.732], [2.628, 2.337, 20.825], [4.334, 0.797, 18.857], [1.088, 0.84, 18.593], [4.375, 7.267, 22.645], [6.01, 9.95, 18.466], [9.629, 2.34, 20.825], [7.074, 9.486, 13.802], [2.677, 3.099, 16.91], [2.73, 10.015, 18.467], [4.377, 3.457, 21.114], [2.693, 1.683, 15.092], [3.038, 5.96, 15.772], [8.792, 9.818, 15.028], [2.627, 6.117, 22.218], [6.127, 4.872, 20.631], [4.377, 2.017, 22.641], [4.379, 10.075, 22.59], [0.704, 2.408, 17.424], [7.876, 2.018, 22.638], [9.625, 10.117, 20.63], [9.698, 3.773, 16.901], [7.826, 2.651, 16.848], [9.628, 4.866, 20.628], [0.877, 2.015, 22.644], [7.925, 5.856, 17.572], [8.25, 5.966, 15.473], [5.992, 3.722, 16.96], [9.627, 6.12, 22.212], [7.848, 3.676, 18.934], [0.878, 8.703, 21.112], [2.63, 4.866, 20.633], [3.994, 7.352, 16.4], [6.164, 1.104, 13.886], [9.946, 9.456, 16.691], [1.718, 8.456, 12.54], [6.19, 8.242, 15.028], [8.284, 6.442, 13.242], [9.581, 2.775, 14.142], [4.894, 4.493, 15.09], [8.49, 8.344, 11.798], [2.159, 0.224, 13.832], [8.14, 1.208, 15.25], [9.268, 1.463, 17.754], [6.197, 6.368, 15.192], [3.169, 3.464, 13.76], [7.854, 3.962, 15.136], [1.411, 6.16, 14.123], [2.656, 5.092, 18.337], [10.306, 4.724, 13.205]]}, "run_times": ["melt and quench of 2 cells with the learned potential PET-MAD, 64 runs (162 atoms): 3,599 to 6,695 s each on 4 vCPUs (AMD EPYC, Intel Xeon).", "r²SCAN relaxation, 128 runs (162 atoms): 122 to 796 s each on 16 vCPUs (AMD EPYC, Intel Xeon).", "HSE06 single point, 4 runs (162 atoms): 448 to 781 s each on 16 vCPUs (AMD EPYC, Intel Xeon)."]}